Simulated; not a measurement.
{"formula": "LaPdBi", "space_group": "F-43m", "property": "point defect", "of": {"defect": "interstitial H"}, "method": {"name": "DD-RSH-CAM supercell at one k-point, with the atoms held where r²SCAN+rVV10 left them after a search in PBEsol, and corrected for its size", "program": "VASP 6.6.1, with our DFT code for the band gap and the permittivities, our DFT code for the step to the valence-band top, and pydefect 0.10.1 for the correction", "known_error": "Hydrogen's levels were 0.13 eV from measured ones on average in eight semiconductors. Any check of this hybrid's levels against measurement, here or in the notes, used r²SCAN's step from the supercell's highest filled level to the valence-band top. None was repeated with the hybrid's own step, which is used here. That step is calculated in our DFT code, and is taken to be the same in VASP."}, "notes": ["Charges from +1 to −1 were calculated, in a supercell of 48 atoms whose images lie 11.9 Å apart. There, at one mean-value k-point, away from Γ, VASP relaxed eleven defect structures with PBEsol, and then, with r²SCAN+rVV10, the best at each charge that the defect held. A relaxation stops, often at its first step in the second functional, once it is predicted to gain under 4 meV more in the first or 8 meV in the second, and that gain is counted. One that runs out of steps may have up to 50 meV left. The size correction (after Kumagai and Oba) uses a static permittivity of 21.", "Only its likeliest places were calculated, so a lower one may have been missed. Only the nearest neighbours are listed, so longer bonds may be left out.", "A shallow level's depth isn't the hybrid's own, since the model takes its mass and permittivity from the study in r²SCAN.", "The remaining notes are on the crystal's structure and ground state.", "The ground state's two gaps alone don't show whether spin–orbit coupling has inverted the bands.", "Without spin–orbit coupling, the gap in r²SCAN+rVV10 of a compound of Pb, Bi or Po can be far wider than the real one, as it is in PbTe and Bi₂Te₃.", "With spin–orbit coupling a gap in r²SCAN+rVV10 is usually too narrow, unless the bands are inverted, so it needn't be nearer the real one than the gap without."], "structure": {"cell": {"a": 6.888}, "sites": [["La", "4a", 0, 0, 0], ["Pd", "4c", 0.25, 0.25, 0.25], ["Bi", "4b", 0.5, 0.5, 0.5]], "relaxed_in": "r²SCAN+rVV10", "starting_structure": "a calculated one from the Materials Project"}, "values": {"host_band_gap_eV": 0.26, "stable_charges": [0, -1], "transition_levels": [{"charges": "0/-1", "above_valence_band_eV": 0.0, "below_conduction_band_eV": 0.26, "kind": "shallow acceptor"}]}, "ground_state": {"method": "r²SCAN+rVV10", "program": "our DFT code", "energy_above_hull_meV_per_atom": 0, "magnetic_order": "none"}, "notes_on_the_results": {"notes": ["VASP then ran DD-RSH-CAM on two of the defect's structures and on the perfect cell, with the atoms held. Those are the states that were stable in r²SCAN or might become so, and the hybrid hasn't tested any other charge. The valence-band top is the perfect cell's highest level, moved by DD-RSH-CAM's own step from its k-point to the true top, and the gap of 0.3 eV is DD-RSH-CAM's by our DFT code. These values leave out spin–orbit coupling, which narrows the ground state's gap by 0.19 eV. The step from the perfect cell's highest filled level to the valence-band top is 0.55 eV, by two DD-RSH-CAM runs in our DFT code on r²SCAN+rVV10's structures: the perfect supercell at its one k-point, and the crystal's own cell on a k-mesh. Having only one k-point shifts that level, usually downwards through the exact exchange, and counting the step from it cancels that error. DD-RSH-CAM's share of exact exchange falls from 100% at short range to 5% at long range, which is the inverse of the crystal's electronic permittivity, and is half way between at 0.4 Å. Where a band edge is made of d levels whose shell isn't full, DD-RSH-CAM's gap can be far too wide: by 1 to 3 eV in the monoxides from MnO to NiO (Liu et al., 2020, J. Phys.: Condens. Matter 32, 015502). In our tests it is 0.7 eV too wide in TiO₂, whose shell is empty, and in LiCoO₂, whose cobalt has no moment, it is 6.5 eV where HSE06 gives 4.2.", "As the Fermi level rises through the gap, the defect's charge goes from 0 to −1. (0/−1) is shallow: no deeper state of its hole was found, and a hydrogen-like model with a calculated band mass of 0.29 free-electron masses binds it by under 0.01 eV. No positive state was found to be stable in the gap (though the crossing (+1/−1) lies only 0.07 eV inside the valence band).", "Counting from the valence-band top, the study from r²SCAN+rVV10's energies, in HSE06's gap of 0.5 eV, has (+1/−1) at 0.08 eV. That puts (+1/−1) 0.40 eV below HSE06's conduction-band bottom.", "At a charge of −1, it has 4 La at 2.77 to 2.81 Å and 4 Bi at 3.07 to 3.10 Å.", "Much of the conduction-band bottom lies on La, whose 4f levels r²SCAN+rVV10 misplaces, so the defect's levels are less sure than usual. This method can miss carriers that trap themselves on low-spin Co in its oxides, so it may miss one on Pd here, and a shallow level may in truth be deep."]}, "run_times": {"this_property": ["Our DFT code, r²SCAN DFPT permittivity and Born charges with their ground state (3 atoms, 8×8×8 k-mesh, 12×12×12 k-mesh for the density and further k-points of its own for the field's response): 72 s on 4 vCPUs (AMD EPYC).", "Our DFT code, RPA@r²SCAN dielectric matrix at one q-point with its ground state (3 atoms, 2×2×2 k-mesh, 733 empty bands, 150 eV screening cutoff): 14 s on 4 vCPUs (Intel Xeon).", "Our DFT code, DD-RSH-CAM single point (3 atoms, 6×6×6 k-mesh): 16 s on 16 vCPUs (Intel Xeon).", "Our DFT code, DD-RSH-CAM's screened stand-in single point with band energies (3 atoms, 6×6×6 k-mesh, bands at 1 k-point): 31 s on 16 vCPUs (Intel Xeon).", "Our DFT code, r²SCAN single point, 2 runs (3 atoms): 5 s (5×5×5 k-mesh) and 5 s (8×8×8 k-mesh) on 4 vCPUs (AMD EPYC).", "Our DFT code, r²SCAN single point with band energies, 2 runs (3 atoms, 7×7×7 k-mesh): 4 s (bands at 8 k-points) and 7 s (bands at 69 k-points) on 4 vCPUs (AMD EPYC).", "Our DFT code, HSE06 single point with band energies (3 atoms, 6×6×6 k-mesh, bands at 1 k-point): 10 s on 16 vCPUs (AMD EPYC).", "Our DFT code, r²SCAN single point with band energies (3 atoms, 6×6×6 k-mesh, bands at 4 k-points): 3 s on 4 vCPUs (Intel Xeon).", "Our DFT code, r²SCAN DFPT Γ-point phonons, permittivity and Born charges with their ground state (3 atoms, 8×8×8 k-mesh, 12×12×12 k-mesh for the density and further k-points of its own for the field's response): 52 s on 4 vCPUs (Intel Xeon).", "pydefect, finite-size charge corrections, 13 runs: 2 to 3 s each on 4 vCPUs (AMD EPYC), summing to 32 s.", "Our DFT code, DD-RSH-CAM single point of the perfect supercell for the step to the valence-band top (48 atoms, 1 k-point): 63 s on 16 vCPUs (Intel Xeon).", "Our DFT code, DD-RSH-CAM single point with band edges for the step to the valence-band top (3 atoms, 343 k-points): 25 s on 16 vCPUs (Intel Xeon).", "Its runs, timed or not, include those on the perfect crystal, and the semilocal search for the defect's structures."]}}